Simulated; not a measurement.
{"formula": "Ba2MgAu3Al4", "space_group": "P-4m2", "property": "plasma frequency and Fermi velocity", "method": {"name": "r²SCAN", "program": "The DFT code and BoltzTraP2 26.3.1", "known_error": "In our tests on 28 metals, its plasma frequencies missed the measured ones by 13% in the median and were mostly too high, most of all in the magnets Fe and FeSn, at 1.7 and 2.6 times the measured."}, "notes": ["BoltzTraP2 interpolated the bands from 1440 irreducible k-points. The sums over the Fermi surface are at 300 K, without spin–orbit coupling. The plasma frequency is Drude's, unscreened. All electrons are taken to have one mean free path λ, which isn't calculated. Correlations that make electrons heavier are left out."], "structure": {"cell": {"a": 4.604, "c": 11.037}, "sites": [["Ba", "2g", 0, 0.5, 0.2547], ["Mg", "1a", 0, 0, 0], ["Au", "1b", 0.5, 0.5, 0], ["Au", "2g", 0, 0.5, 0.6186], ["Al", "1c", 0.5, 0.5, 0.5], ["Al", "1d", 0, 0, 0.5], ["Al", "2g", 0, 0.5, 0.8603]], "relaxed_in": "r²SCAN", "starting_structure": "a calculated one from the Alexandria database"}, "values": {"plasma_frequency_eV": 3.97, "rms_fermi_velocity_1e5_m_per_s": 4.98, "resistivity_times_mean_free_path_1e-16_ohm_m2": 16.3, "lowest_plasma_frequency_eV": 2.9, "highest_plasma_frequency_eV": 4.41, "resistivity_times_mean_free_path_along_best_axis_1e-16_ohm_m2": 12.9, "resistivity_times_mean_free_path_along_worst_axis_1e-16_ohm_m2": 35.6}, "ground_state": {"method": "r²SCAN", "program": "dft", "energy_above_hull_meV_per_atom": 88, "magnetic_order": "none"}, "notes_on_the_results": {"notes": ["The plasma frequency is 4.41 eV in the ab plane and 2.90 along c, with a root mean square of 3.97. On their own k-mesh, these sums have 0.57 states per eV and atom at the Fermi level.", "The resistivity times λ is 12.9 × 10⁻¹⁶ Ω m² in the ab plane and 35.6 along c, with a harmonic mean of 16.3."]}, "run_times": {"this_property": ["r²SCAN single point with band energies (10 atoms, 196 k-points, bands at 40 k-points): 22 s on 4 vCPUs (AMD EPYC).", "r²SCAN single point with band energies, 9 runs (10 atoms, 196 k-points): from 11 s (bands at 228 k-points) to 28 s (bands at 720 k-points) on 16 vCPUs, summing to 3.0 min.", "BoltzTraP2, band interpolation and Boltzmann transport, 5 runs (10 atoms): from 3 s (7 bands, 40 irreducible k-points) to 16 s (7 bands, 1,440 irreducible k-points) on 4 vCPUs (AMD EPYC), summing to 35 s.", "Together these used 52 vCPU-minutes."]}}